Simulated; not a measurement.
{"formula": "ZrMo2O8", "space_group": "Pmn2_1", "property": "Pockels effect", "method": {"name": "r²SCAN perturbation theory for χ⁽²⁾, the Raman tensors, the Born charges and the vibrations at Γ, in a clamped cell at 0 K and at low optical frequency", "program": "The DFT code, with our own scripts for combining those by Veithen, Gonze and Ghosez's formula", "known_error": "In our tests on ten bulk crystals with gaps over 1.5 eV in r²SCAN, a main entry was typically 16% from the measured one and 0.6 to 1.3 times it, but three or four times off against films of AlN and GaN, and other entries were rougher."}, "notes": ["r is in Voigt's notation, with x, y and z along a, b and c. Symmetry gives the entries that aren't listed, and all change sign in the inverted crystal.", "Each largest value is over all polarisations of the light and directions of the field. The field's sense, which isn't given, is the one that makes r positive, and its parts' signs follow that.", "A field E changes the refractive index n by −n³rE/2.", "The remaining notes are on the crystal's structure and ground state.", "A real form can lie above another if it is made at high pressure or temperature. DFT can also misrank two forms, as r²SCAN puts rutile above anatase, and hcp Co above bcc.", "In a wide-gap oxide of Ti, V, Nb, Ta, Mo or W, the gap in r²SCAN is typically 0 to 15% below the measured edge of absorption, by our tests."], "caution": "Some of these results are doubtful; see the notes after them.", "values": {"largest_r_pm_per_V": 3.26, "largest_n3r_pm_per_V": 20.0, "largest_n3r_over_the_permittivity_along_the_field_pm_per_V": 1.68, "of_the_largest_r": {"light_polarised": "along b", "field": "along c", "electrons_part_pm_per_V": 0.04, "ions_part_pm_per_V": 3.22, "clamped_permittivity_along_the_field": 12.3, "vibrations_that_give_most": [{"frequency_cm-1": 73, "part_pm_per_V": 2.67, "kinetic_energy": "46% on O, 36% on Mo and 19% on Zr"}, {"frequency_cm-1": 264, "part_pm_per_V": 0.95, "kinetic_energy": "75% on O and 18% on Zr"}]}, "of_the_largest_n3r": {"light_polarised": "at θ = 72° from z and φ = 90° from x", "field": "at θ = 16° from z and φ = 90° from x", "refractive_index": 1.832, "r_pm_per_V": 3.25, "electrons_part_pm_per_V": 0.13, "ions_part_pm_per_V": 3.13, "vibrations_that_give_most": [{"frequency_cm-1": 73, "part_pm_per_V": 2.49, "kinetic_energy": "46% on O, 36% on Mo and 19% on Zr"}, {"frequency_cm-1": 264, "part_pm_per_V": 0.78, "kinetic_energy": "75% on O and 18% on Zr"}]}, "of_the_largest_n3r_over_the_permittivity": {"light_polarised": "at θ = 60° from z and φ = 90° from x", "field": "at θ = 34° from z and φ = 90° from x", "refractive_index": 1.836, "r_pm_per_V": 3.16, "electrons_part_pm_per_V": 0.23, "ions_part_pm_per_V": 2.93, "clamped_permittivity_along_the_field": 11.7, "vibrations_that_give_most": [{"frequency_cm-1": 73, "part_pm_per_V": 2.06, "kinetic_energy": "46% on O, 36% on Mo and 19% on Zr"}]}, "r_pm_per_V": {"r23": 3.26, "r33": 1.89, "r42": 1.53, "r13": 0.76, "r51": 0.15}, "electrons_parts_pm_per_V": {"r23": 0.04, "r33": 0.88, "r42": 0.04, "r13": 0.15, "r51": 0.15}, "ions_parts_pm_per_V": {"r23": 3.22, "r33": 1.01, "r42": 1.49, "r13": 0.61, "r51": -0.01}, "refractive_indices_for_light_polarised": {"along a": 1.893, "along b": 1.829, "along c": 1.861}}, "structure": {"cell": {"a": 5.908, "b": 7.34, "c": 9.195}, "sites": [["Zr", "2a", 0, 0.2389, 0], ["Mo", "2a", 0, 0.0781, 0.4012], ["Mo", "2a", 0, 0.5459, 0.6759], ["O", "2a", 0, 0.127, 0.2119], ["O", "2a", 0, 0.2757, 0.4992], ["O", "2a", 0, 0.3495, 0.7952], ["O", "2a", 0, 0.724, 0.7926], ["O", "4b", 0.2433, 0.9454, 0.447], ["O", "4b", 0.2455, 0.4197, 0.0725]], "relaxed_in": "r²SCAN", "starting_structure": "a calculated one from the Materials Project"}, "ground_state": {"method": "r²SCAN", "program": "dft", "energy_above_hull_meV_per_atom": 8, "magnetic_order": "none"}, "notes_on_the_results": {"notes": ["The electrons' response keeps r²SCAN's own gap, which is about 3.7 eV on its k-mesh, though a mesh can miss the band edges. The cell is clamped, as above its acoustic resonances, so the part that a piezoelectric strain adds is left out.", "An error of 0.06 eV/Å² in the force constants could change the largest r by up to about 0.36 pm/V.", "An error of 0.06 eV/Å² in the force constants could change the r in the largest n³r by up to about 0.36 pm/V.", "An error of 0.06 eV/Å² in the force constants could change the r in the largest n³r over the permittivity by up to about 0.33 pm/V.", "The remaining notes are on the crystal's structure and ground state.", "The crystal lies 8 meV per atom above another structure of this formula, a measured one (COD 1540280) in space group C2/c."]}, "run_times": {"this_property": ["r²SCAN DFPT Raman tensors and χ⁽²⁾ with their ground state (22 atoms, 18 k-points, 96-point k-mesh for the field's response in a reduced basis): 7.5 min on 16 vCPUs (AMD EPYC).", "r²SCAN DFPT Γ-point phonons, permittivity and Born charges with their ground state (22 atoms, 24 k-points, 96-point k-mesh for the field's response in a reduced basis): 14 min on 16 vCPUs (Intel Xeon).", "Together these used 5.6 vCPU-hours."]}}